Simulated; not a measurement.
{"formula": "Sr3Mg2Cu2As4", "space_group": "P-3m1", "property": "point defect", "of": {"defect": "Cu vacancy"}, "method": {"name": "HSE06 supercell at one k-point, with the atoms held where r²SCAN left them after a search in PBEsol, and corrected for its size", "program": "VASP 6.6.1, with our DFT code for the band gap and the permittivities, and pydefect 0.10.1 for the correction"}, "notes": ["Charges from +1 to −1 were calculated, in a supercell of 77 atoms whose images lie 11.4 Å apart. There, at one mean-value k-point, away from Γ, VASP relaxed six defect structures with PBEsol, and then, with r²SCAN, the best at each charge that the defect held. A relaxation stops, often at its first step in the second functional, once it is predicted to gain under 4 meV more in the first or 8 meV in the second, and that gain is counted. One that runs out of steps may have up to 50 meV left. The size correction (after Kumagai and Oba) uses a static permittivity of 15.8 to 16.1 by axis.", "A shallow level's depth isn't the hybrid's own, since the model takes its mass and permittivity from the study in r²SCAN."], "values": {"host_band_gap_eV": 1.0, "stable_charges": [0, -1], "transition_levels": [{"charges": "0/-1", "above_valence_band_eV": 0.02, "below_conduction_band_eV": 0.98, "kind": "shallow acceptor"}]}, "structure": {"cell": {"a": 4.317, "c": 15.979}, "sites": [["Sr", "1a", 0, 0, 0], ["Sr", "2c", 0, 0, 0.265], ["Mg", "2d", "1/3", "2/3", 0.4405], ["Cu", "2d", "1/3", "2/3", 0.867], ["As", "2d", "1/3", "2/3", 0.1325], ["As", "2d", "1/3", "2/3", 0.6113]], "relaxed_in": "r²SCAN", "starting_structure": "a calculated one from the Alexandria database"}, "ground_state": {"method": "r²SCAN", "program": "our DFT code", "energy_above_hull_meV_per_atom": 7, "magnetic_order": "none"}, "notes_on_the_results": {"notes": ["VASP then ran HSE06 on two of the defect's structures and on the perfect cell, with the atoms held. Those are the states that were stable in r²SCAN or might become so, and the hybrid hasn't tested any other charge. The valence-band top is the perfect cell's highest level, moved by r²SCAN's step from its k-point to the true top, and the gap of 1.0 eV is HSE06's by our DFT code.", "As the Fermi level rises through the gap, the defect's charge goes from 0 to −1. (0/−1) is shallow: no deeper state of its hole was found, and a hydrogen-like model with a calculated band mass of 0.3 free-electron masses binds it by roughly 0.016 eV. No positive state was found to be stable in the gap.", "Counting from the valence-band top, the study from r²SCAN's energies, in the same gap, has (0/−1) shallow, about 0.016 eV from the valence-band top by a hydrogen-like model.", "At a charge of −1, its 3 nearest As (at first 2.49 Å away) move about 0.1 Å outwards.", "The remaining notes are on the crystal's structure and ground state.", "At its size, the gap in r²SCAN is typically 20 to 40% too narrow, by our tests, and can be under half the real one."], "on_the_method": {"known_error": "This sort of defect wasn't checked systematically, but donors' levels deeper than 0.1 eV were 0.3 eV from measured ones on average, and anion vacancies' 0.5 eV."}}, "run_times": {"this_property": ["Our DFT code, r²SCAN single point (11 atoms, 54 k-points): 9 s on 4 vCPUs (AMD EPYC).", "Our DFT code, HSE06 single point with band energies, 2 runs (11 atoms, 98 k-points, bands at 1 k-point): 71 to 73 s each on 16 vCPUs (AMD EPYC).", "Our DFT code, r²SCAN single point with band energies (11 atoms, 98 k-points, bands at 4 k-points): 9 s on 4 vCPUs (AMD EPYC).", "Our DFT code, r²SCAN DFPT Γ-point phonons, permittivity and Born charges with their ground state (11 atoms, 98 k-points, 242-point k-mesh for the density and further k-points of its own for the field's response): 2.4 min on 16 vCPUs (AMD EPYC).", "pydefect, finite-size charge corrections, 8 runs: 2 to 3 s each on 4 vCPUs, summing to 21 s.", "Its runs, timed or not, include those on the perfect crystal, and the semilocal search for the defect's structures."]}}